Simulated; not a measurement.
{"formula": "ThPtIn", "space_group": "P-62m", "property": "surface energy and work function", "of": {"face": "(1 1 -2 1)", "terminations": ["2 Pt, with 2 Th at 0.24 Å beneath it as cut", "PtIn, with Th at 0.50 Å beneath it as cut"]}, "method": {"name": "r²SCAN on a slab", "program": "dft", "known_error": "In our r²SCAN tests, work functions were 0.2 eV too low on average and up to 0.7 (37 faces of 16 crystals), and five elements' mean surface energies within 21% of measurement; compounds' are untested."}, "notes": ["The surface stress is rough: in our test on one face of a metal, it went from 0.8 to 1.9 N/m with the mesh and the thickness.", "The cut breaks 12.1 Th–In (3.32 to 3.45 Å), 9.4 Th–Pt (3.10 to 3.14 Å), 6.7 Pt–In (2.81 to 2.92 Å), 5.4 Th–Th (3.97 Å) and 2.7 In–In (3.25 Å) bonds per nm², for the two new faces together.", "The slab's two sides differ, so its energy and stress are their means, and any pair of numbers is in the order of the terminations.", "The slab is bare and stoichiometric. A learned potential (PET-OMat) chose its cut and starting positions, from which r²SCAN relaxed it, with its middle held. A reconstruction may have been missed, and no other thickness was tried.", "The values leave out spin–orbit coupling."], "values": {"mean_surface_energy_J_per_m2": 1.23, "work_function_eV": [3.4, 3.95], "mean_tensile_surface_stress_averaged_over_directions_N_per_m": 1.9, "outer_atoms_move_out_from_slab_middle_A": [{"Pt": -0.33}, {"Pt": -0.24, "In": 0.1}]}, "structure": {"cell": {"a": 7.599, "c": 4.191}, "sites": [["Th", "3f", 0.4133, 0, 0], ["Pt", "1a", 0, 0, 0], ["Pt", "2d", "1/3", "2/3", 0.5], ["In", "3g", 0.753, 0, 0.5]], "relaxed_in": "r²SCAN", "starting_structure": "a calculated one from the Open Quantum Materials Database", "slab": {"atoms": 36, "thickness_A": 11.3, "surface_cell": {"a": 8.68, "b": 8.68, "gamma": 98.6}}}, "ground_state": {"method": "r²SCAN", "program": "dft", "energy_above_hull_meV_per_atom": 0, "magnetic_order": "none"}, "run_times": {"this_property": ["The learned potential PET-OMat, first guess at the structure, which DFT may not use (9 atoms): 8 s on 4 vCPUs (AMD EPYC).", "The learned potential PET-OMat, screening and relaxations of candidate slabs, 3 runs (at most 112 atoms): from 17 s (1 face) to 3.1 min (11 faces) on 16 vCPUs (AMD EPYC), summing to 4.1 min.", "r²SCAN relaxation in a fixed cell, 4 runs (cell with vacuum): from 3.9 min (18 atoms, 45 k-points, 5 steps) to 13 min (36 atoms, 25 k-points, 5 steps) on 16 vCPUs, summing to 26 min.", "r²SCAN single point, 4 runs (cell with vacuum): from 77 s (27 atoms, 64 k-points) to 3.5 min (36 atoms, 49 k-points) on 16 vCPUs, summing to 8.2 min.", "r²SCAN single point, 3 runs (9 atoms): from 69 s (1,024 k-points) to 3.7 min (1,040 k-points) on 4 vCPUs, summing to 6.7 min.", "Together these used 11 vCPU-hours.", "These runs were for 4 cuts of its faces together."]}}